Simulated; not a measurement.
{"formula": "K2PbS2", "space_group": "P2_1/c", "property": "orbital make-up of the electronic states", "method": {"name": "r²SCAN+rVV10, with Löwdin's projections of the states", "program": "our DFT code", "known_error": "In our tests on 61 crystals, our DFT code and VASP agreed within 0.05 eV on a centre and 1 point on a share nine times in ten, but another choice of orbitals often changes a share by 10 to 60% of itself, and typically moves a centre by 0.1 eV, or by 0.3 for an early metal's d and 0.7 for a metal's p."}, "notes": ["Our DFT code projects the states on free atoms' orbitals, made orthogonal by Löwdin's method, and our own script averages over energy, so counts and shares are approximate.", "A shell's centre is the mean energy of the middle 80% of its filled states, over all its element's atoms, and its marks are the means around their 10% and 90% points. Its count includes its share of the bonds, so a formally empty shell has one too.", "Energies are from the valence-band top, and states are counted down to −17 eV. A shell may have gaps between its marks, so its centre is a mean and needn't be a level. Weight in a distant band can pull a mark far out, and the centre too.", "The shares of the highest filled and the lowest empty state are means over any states that are degenerate with them. Those within 0.3 eV can differ, since a flatter band nearby can outweigh that state.", "The rest of the states lies in shells that aren't named, such as most elements' outer s, or in no orbital, as between the atoms. Most metals' empty p shells aren't projected on, so their neighbours' counts and shares take in part of that weight.", "These states are calculated without spin–orbit coupling, which would split Pb 6p.", "The remaining notes are on the crystal's structure and ground state.", "With spin–orbit coupling a gap in r²SCAN+rVV10 is usually too narrow, so it needn't be nearer the real one than the gap without."], "caution": "The crystal's structure or ground state is in some doubt; see the notes after the results.", "values": {"filled_shells": {"K 3p": {"electrons_per_atom": 6.0, "centre_eV": -13.51, "lower_mark_eV": -13.8, "upper_mark_eV": -13.2}, "Pb 6s": {"electrons_per_atom": 1.8, "centre_eV": -7.09, "lower_mark_eV": -10.5, "upper_mark_eV": -2.3}, "Pb 6p": {"electrons_per_atom": 1.8, "centre_eV": null, "lower_mark_eV": null, "upper_mark_eV": -0.8}, "S 3p": {"electrons_per_atom": 5.0, "centre_eV": -1.42, "lower_mark_eV": -3.4, "upper_mark_eV": -0.6}}, "shares_within_0.3_eV_of_the_valence_band_top_percent": {"S 3p": 70, "Pb 6p": 16, "Pb 6s": 10, "the rest": 4}, "shares_within_0.3_eV_of_the_conduction_band_bottom_percent": {"Pb 6p": 63, "S 3p": 16, "Pb 6s": 1, "the rest": 19}, "shares_of_the_highest_filled_state_percent": {"S 3p": 62, "Pb 6p": 22, "Pb 6s": 12, "the rest": 4}, "shares_of_the_lowest_empty_state_percent": {"Pb 6p": 65, "S 3p": 15, "the rest": 19}}, "structure": {"cell": {"a": 10.554, "b": 7.927, "c": 7.704, "beta": 104.45}, "sites": [["K", "4e", 0.0305, 0.2384, 0.0128], ["K", "4e", 0.3139, 0.6528, 0.0063], ["Pb", "4e", 0.3572, 0.1565, 0.9392], ["S", "4e", 0.1468, 0.5343, 0.2838], ["S", "4e", 0.4631, 0.5406, 0.7188]], "relaxed_in": "r²SCAN+rVV10", "starting_structure": "a calculated one from the Open Quantum Materials Database"}, "ground_state": {"method": "r²SCAN+rVV10", "program": "our DFT code", "energy_above_hull_meV_per_atom": 18, "magnetic_order": "none"}, "notes_on_the_results": {"notes": ["Part of Pb 6p lies far down, among the s bands, which pull its lower mark down to −11.3 eV, and can pull its centre too, which comes out at −3.06 eV, so neither is given as a value.", "The highest energy at which K 3p holds most of the states is −13.13 eV, and the next band begins 0.60 eV above that.", "The remaining notes are on the crystal's structure and ground state.", "Spin–orbit coupling narrows the gap in r²SCAN+rVV10 little, if at all. In our tests on such compounds of Pb, Bi or Po, that gap was typically 20 to 30% narrower than HSE06's, which may itself be too wide."]}, "run_times": {"this_property": ["Our DFT code, r²SCAN+rVV10 single point with density of states (20 atoms, 48 k-points, 336-point k-mesh for the density of states): 1.9 min on 16 vCPUs (Intel Xeon)."]}}